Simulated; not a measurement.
{"formula": "Sr2MgCu4Si3", "space_group": "P-4m2", "property": "relaxed structure and formation energy", "method": {"name": "r²SCAN", "program": "dft", "known_error": "On alloys and other crystals with few anions or none in our tests, it missed measured formation enthalpies by 0.05 eV per atom and volumes by 1.5% on average. Its competing phases and elements may have used any of our builds. Put on one zero, their energies agreed within 0.13 meV per atom in nine of ten, but about one magnetic run in fifty ended in another state."}, "notes": ["A learned potential took the relaxation's first steps, and DFT finished it. No distortion of lower symmetry was looked for, except any that an order of spins or orbitals brings, so the crystal may be unstable against one.", "The hull is built from a list of measured and predicted phases of these elements, in the same method. Most of those were relaxed by a learned potential and then loosely by DFT, which in a few left the potential's cell as it was.", "In our tests the cohesive energies of 22 transition metals missed by 0.4 eV per atom on average, and a compound carries its elements' errors in proportion.", "The states at the Fermi level are averaged over about 0.1 eV.", "A label such as Cu1 counts that element's sites, in the structure's order.", "The formation energy is relative to fcc Sr (ferromagnetic in r²SCAN, unlike the real metal; the moments lower that metal by about 8 meV per Sr atom), hcp Mg, fcc Cu and diamond Si.", "Our list of phases has no other structure of this formula, so none was compared."], "structure": {"cell": {"a": 4.224, "c": 10.108}, "sites": [["Sr", "2g", 0, 0.5, 0.262], ["Mg", "1a", 0, 0, 0], ["Cu", "1c", 0.5, 0.5, 0.5], ["Cu", "1d", 0, 0, 0.5], ["Cu", "2g", 0, 0.5, 0.8601], ["Si", "1b", 0.5, 0.5, 0], ["Si", "2g", 0, 0.5, 0.6214]], "relaxed_in": "r²SCAN", "before_relaxation": {"source": "a calculated one from the Alexandria database", "space_group": "P-4m2", "cell": {"a": 4.268, "c": 10.091}, "sites": [["Sr", "2g", 0, 0.5, 0.2617], ["Mg", "1a", 0, 0, 0], ["Cu", "1c", 0.5, 0.5, 0.5], ["Cu", "1d", 0, 0, 0.5], ["Cu", "2g", 0, 0.5, 0.8609], ["Si", "1b", 0.5, 0.5, 0], ["Si", "2g", 0, 0.5, 0.6212]]}}, "values": {"formation_energy_eV_per_atom": -0.293, "energy_above_hull_meV_per_atom": 75, "cohesive_energy_eV_per_atom": 3.78, "band_gap_eV": 0.0, "states_at_fermi_level_per_eV_per_atom": 0.36, "unenhanced_sommerfeld_coefficient_mJ_per_K2_per_mol_of_atoms": 0.86, "density_g_per_cm3": 4.95, "volume_Å3_per_atom": 18.03, "magnetic_order": "none", "dimensions_of_bonding": 3, "is_polar": false, "nearest_neighbours_Å": {"Cu–Si": 2.41, "Mg–Cu": 2.54, "Sr–Cu": 3.2}, "neighbours": {"Sr": "8 Cu (4 at 3.20 and 4 at 3.23 Å), 6 Si (4 at 3.21 and 2 at 3.39 Å) and 2 Mg at 3.39 Å [1 more Si at 3.63 Å]", "Mg": "4 Cu at 2.54 Å, 4 Si at 2.99 Å and 4 Sr at 3.39 Å [distorted cuboctahedron]", "Cu1 and Cu2": "4 Si at 2.44 Å, 4 Cu at 2.99 Å and 4 Sr at 3.20 Å", "Cu3": "3 Si (1 at 2.41 and 2 at 2.54 Å), 2 Mg at 2.54 Å and 4 Sr at 3.23 Å", "Si1": "4 Cu at 2.54 Å, 4 Mg at 2.99 Å and 4 Sr at 3.39 Å [distorted cuboctahedron]", "Si2": "5 Cu (1 at 2.41 and 4 at 2.44 Å) and 4 Sr at 3.21 Å [1 more Sr at 3.63 Å]"}, "shortest_distances_of_other_pairs_Å": {"Si–Si": 3.87}, "lowest_mixture_of_other_formulas": [{"formula": "Sr2CuSi3", "space_group": "Fmmm", "share_of_atoms": 0.6, "formation_energy_eV_per_atom": -0.549, "structure_is_from": "OQMD"}, {"formula": "MgCu2", "space_group": "Fd-3m", "share_of_atoms": 0.3, "formation_energy_eV_per_atom": -0.126, "structure_is_from": "the Materials Project"}, {"formula": "Cu", "share_of_atoms": 0.1}], "energy_above_that_mixture_meV_per_atom": 75}, "notes_on_the_results": {"notes": ["No lower state came from starting with parallel spins."]}, "run_times": {"relaxation_and_ground_state": ["The learned potential PET-MAD, first guess at the structure, which DFT may not use (10 atoms): 11 s on 4 vCPUs (Intel Xeon).", "r²SCAN single point, 5 runs (10 atoms): from 12 s (196 k-points, light settings) to 27 s (486 k-points) on 4 vCPUs (Intel Xeon), summing to 1.9 min.", "r²SCAN relaxation (10 atoms, 200 k-points, 5 steps): 31 s on 4 vCPUs (Intel Xeon).", "r²SCAN relaxation (10 atoms, 486 k-points, 5 steps): 26 s on 16 vCPUs (Intel Xeon).", "r²SCAN single point with band energies (10 atoms, 256 k-points, bands at 126 k-points): 18 s on 16 vCPUs (Intel Xeon).", "Together these used 22 vCPU-minutes."]}}